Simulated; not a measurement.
{"formula": "Pr", "space_group": "P6_3/mmc", "property": "electric field gradients and quadrupole couplings", "method": {"name": "r²SCAN", "program": "our DFT code", "known_error": "In our tests on 74 crystals, 83 quadrupole couplings of various elements lay typically 10% from the measured ones, and within 25% four times in five, though small ones can be far off."}, "notes": ["In our tests on five metals of lanthanides with 4f in the core, each relaxed in both codes, our DFT code's and VASP's gradients at atoms other than the lanthanide and Pt differed by up to a quarter, and small ones and their asymmetries by more.", "The remaining notes are on the crystal's structure and ground state.", "Pr is calculated as trivalent, with its 4f electrons held in the core, so their moment and levels are left out. Its PAW file is pslibrary's, regenerated with an added f projector that was set by agreement with VASP."], "caution": "The crystal's structure or ground state is in some doubt; see the notes after the results.", "structure": {"cell": {"a": 3.753, "c": 12.031}, "sites": [["Pr", "2a", 0, 0, 0], ["Pr", "2c", "1/3", "2/3", 0.25]], "relaxed_in": "r²SCAN", "starting_structure": "a measured one from the Crystallography Open Database"}, "values": {"sites": null}, "ground_state": {"method": "r²SCAN", "program": "our DFT code", "energy_above_hull_meV_per_atom": 0, "magnetic_order_without_4f_moments": "none"}, "notes_on_the_results": {"notes": ["The gradients are for atoms at rest. Vzz is the tensor's principal value of largest size, in 10²¹ V/m², and η its asymmetry. A site's number counts its element's sites in the structure's order.", "At Pr1, Vzz = +2.40 along c and η = 0.", "At Pr2, Vzz = +2.15 along c and η = 0.", "Nothing at Pr counts as a value, since the 4f electrons are frozen as a round shell, which leaves out their own gradient.", "The remaining notes are on the crystal's structure and ground state.", "Its volume ends 6% larger than in the measured structure from which it began, which is beyond the usual error."]}, "run_times": {"this_property": ["Our DFT code, r²SCAN single point with electric field gradients (4 atoms, 9,000 k-points): 11 s on 16 vCPUs (AMD EPYC).", "Our DFT code, r²SCAN single point with electric field gradients (4 atoms, 3,388 k-points): 12 s on 4 vCPUs (AMD EPYC).", "Together these used 3.7 vCPU-minutes."]}}